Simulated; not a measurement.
{"formula": "TlInMo2O8", "space_group": "Pnma", "property": "electric field gradients and quadrupole couplings", "method": {"name": "r²SCAN", "program": "dft", "known_error": "In our tests on 74 crystals, 83 quadrupole couplings of various elements lay typically 10% from the measured ones, and within 25% four times in five, though small ones can be far off."}, "notes": ["The gradients are for atoms at rest. Vzz is the tensor's principal value of largest size. A coupling is the size of eQVzz/h, for the isotope's tabulated quadrupole moment Q (Stone, IAEA, INDC(NDS)-0833, 2021). A site's number counts its element's sites in the structure's order.", "Spin–orbit coupling is left out, which can move the gradients at and beside Tl and In. In our tests it moved some heavy elements' by next to nothing, and Bi's in Bi₂Se₃ by over half.", "We haven't compared a gradient at Tl with measurement, so the known error doesn't cover it.", "The remaining notes are on the crystal's structure and ground state.", "In a wide-gap oxide of Ti, V, Nb, Ta, Mo or W, the gap in r²SCAN is typically 0 to 15% below the measured edge of absorption, by our tests."], "caution": "Some of these results are doubtful; see the notes after them.", "values": {"sites": {"Tl": {"Vzz_1e21_V_per_m2": -7.1, "asymmetry": 0.6}, "In": {"Vzz_1e21_V_per_m2": 1.58, "asymmetry": 0.85, "Vzz_axis": "along b", "isotope": "115In", "quadrupole_coupling_size_MHz": 29.6, "highest_NQR_line_MHz": 4.62}, "Mo1": {"Vzz_1e21_V_per_m2": 5.99, "asymmetry": 0.19, "isotope": "95Mo", "quadrupole_coupling_size_MHz": 3.18, "highest_NQR_line_MHz": 0.949}, "Mo2": {"Vzz_1e21_V_per_m2": 2.17, "asymmetry": 0.88, "isotope": "95Mo", "quadrupole_coupling_size_MHz": 1.15, "highest_NQR_line_MHz": 0.311}, "O1": {"Vzz_1e21_V_per_m2": 1.07, "asymmetry": 0.36, "isotope": "17O", "quadrupole_coupling_size_MHz": 0.661, "highest_NQR_line_MHz": 0.193}, "O2": {"Vzz_1e21_V_per_m2": 4.88, "asymmetry": 0.35, "isotope": "17O", "quadrupole_coupling_size_MHz": 3.02, "highest_NQR_line_MHz": 0.887}, "O3": {"Vzz_1e21_V_per_m2": -1.15, "asymmetry": 0.76, "isotope": "17O", "quadrupole_coupling_size_MHz": 0.709, "highest_NQR_line_MHz": 0.195}, "O4": {"Vzz_1e21_V_per_m2": 4.28, "asymmetry": 0.44, "isotope": "17O", "quadrupole_coupling_size_MHz": 2.65, "highest_NQR_line_MHz": 0.767}, "O5": {"Vzz_1e21_V_per_m2": 4.47, "asymmetry": 0.23, "isotope": "17O", "quadrupole_coupling_size_MHz": 2.77, "highest_NQR_line_MHz": 0.822}, "O6": {"Vzz_1e21_V_per_m2": 4.67, "asymmetry": 0.52, "isotope": "17O", "quadrupole_coupling_size_MHz": 2.89, "highest_NQR_line_MHz": 0.828}}}, "structure": {"cell": {"a": 15.113, "b": 5.873, "c": 8.946}, "sites": [["Tl", "4c", 0.1254, 0.25, 0.0675], ["In", "4c", 0.3885, 0.25, 0.192], ["Mo", "4c", 0.2182, 0.25, 0.4966], ["Mo", "4c", 0.4641, 0.25, 0.7874], ["O", "4c", 0.1374, 0.25, 0.3612], ["O", "4c", 0.3218, 0.25, 0.4014], ["O", "4c", 0.3607, 0.25, 0.7067], ["O", "4c", 0.4572, 0.25, 0.984], ["O", "8d", 0.0231, 0.0048, 0.7786], ["O", "8d", 0.2027, 0.5024, 0.605]], "relaxed_in": "r²SCAN", "starting_structure": "a calculated one from the Materials Project"}, "ground_state": {"method": "r²SCAN", "program": "dft", "energy_above_hull_meV_per_atom": 0, "magnetic_order": "none"}, "notes_on_the_results": {"notes": ["By Löwdin's projections, In's p orbital along the axis of Vzz holds 0.38 electrons, and the two across it 0.39 each on average. These counts move charge from anions to cations, so they compare only between sites with like neighbours, and to about 0.03 electron. In our tests an imbalance of under 0.2 electron followed the gradient poorly.", "Where the asymmetry is near 1, Vzz's sign and axis say little."]}, "run_times": {"this_property": ["r²SCAN single point with electric field gradients (48 atoms, 60 k-points): 35 s on 16 vCPUs (AMD EPYC).", "r²SCAN single point (48 atoms, 60 k-points): 41 s on 16 vCPUs (AMD EPYC).", "Together these used 20 vCPU-minutes."]}}